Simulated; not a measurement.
{"formula": "NaCoO2", "space_group": "P6_3/mmc", "property": "orbital make-up of the electronic states", "method": {"name": "r²SCAN+U (U = 2.3 eV on Co), with Löwdin's projections of the states", "program": "our DFT code", "known_error": "In our tests on eleven compounds of Cr to Ni, VASP's U, which acts on other orbitals than our DFT code's, gave the d states 1 to 9 points more of the valence edge, in one made the lowest empty state another band's, and moved the d states' centre up by up to 0.4 eV and the anion's p down by up to 0.6 in the five where those were compared, while another choice of orbitals often changes a share by 10 to 60% of itself."}, "notes": ["Our DFT code projects the states on free atoms' orbitals, made orthogonal by Löwdin's method, and our own script averages over energy, so counts and shares are approximate.", "A shell's centre is the mean energy of the middle 80% of its filled states, over all its element's atoms, and its marks are the means around their 10% and 90% points. Its count includes its share of the bonds, so a formally empty shell has one too.", "What a shell has below the lowest energy that is counted, as in the 2s bands of N, O and F, is left out, so its count can be short.", "Energies are from the valence-band top, and states are counted down to −12 eV. A shell may have gaps between its marks, so its centre is a mean and needn't be a level. Weight in a distant band can pull a mark far out, and the centre too.", "The U lowers the filled states of the shell that it acts on and raises the empty ones, so these figures depend on its size.", "The shares of the highest filled and the lowest empty state are means over any states that are degenerate with them. Those within 0.3 eV can differ, since a flatter band nearby can outweigh that state.", "The rest of the states lies in shells that aren't named, such as most elements' outer s, or in no orbital, as between the atoms. Most metals' empty p shells aren't projected on, so their neighbours' counts and shares take in part of that weight.", "The remaining notes are on the crystal's structure and ground state.", "A real form can lie above another if it is made at high pressure or temperature. DFT can also misrank two forms, as r²SCAN puts rutile above anatase, and hcp Co above bcc.", "In a compound of low-spin Fe, Co or Ni without moments, the gap in r²SCAN+U can be too wide as well as too narrow."], "values": {"filled_shells": {"Co 3d": {"electrons_per_atom": 7.2, "centre_eV": -1.94, "lower_mark_eV": -4.8, "upper_mark_eV": -0.4}, "O 2p": {"electrons_per_atom": 5.1, "centre_eV": -3.14, "lower_mark_eV": -5.3, "upper_mark_eV": -0.7}}, "shares_within_0.3_eV_of_the_valence_band_top_percent": {"Co 3d": 56, "O 2p": 42, "the rest": 2}, "shares_within_0.3_eV_of_the_conduction_band_bottom_percent": {"Co 3d": 70, "O 2p": 19, "the rest": 12}, "shares_of_the_highest_filled_state_percent": {"Co 3d": 55, "O 2p": 44, "the rest": 2}, "shares_of_the_lowest_empty_state_percent": {"Co 3d": 71, "O 2p": 13, "the rest": 15}}, "structure": {"cell": {"a": 2.874, "c": 10.458}, "sites": [["Na", "2c", "1/3", "2/3", 0.25], ["Co", "2a", 0, 0, 0], ["O", "4f", "1/3", "2/3", 0.5951]], "relaxed_in": "r²SCAN+U (U = 2.3 eV on Co)", "starting_structure": "a calculated one from the Materials Project"}, "ground_state": {"method": "r²SCAN+U", "program": "our DFT code", "energy_above_hull_meV_per_atom": 13, "magnetic_order": "none"}, "notes_on_the_results": {"notes": ["The remaining notes are on the crystal's structure and ground state.", "The crystal lies 13 meV per atom above another structure of this formula, one from the Materials Project in space group R-3m."]}, "run_times": {"this_property": ["Our DFT code, r²SCAN+U single point with density of states (8 atoms, 300 k-points, 2,904-point k-mesh for the density of states): 32 s on 4 vCPUs (Intel Xeon)."]}}